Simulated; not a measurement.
{"material": "amorphous Hf₀.₈Ti₀.₂O₁.₄₅N₀.₃₆ on Ge", "family": "amorphous insulators on silicon, germanium and other cubic channels", "design": {"channel": "Ge", "host": "Hf", "guest": "Ti", "share": 0.2, "nitrogen": 0.2}, "what": "band alignment of amorphous Hf₀.₈Ti₀.₂O₁.₄₅N₀.₃₆ and Ge(001), as the mean of 10 stacks", "method": "A stack is periodic, with two abrupt interfaces on Ge(001), and has no native oxide, interlayer, hydrogen or fixed charge. The insulator has just enough extra anions to take the electrons of the faces' cut bonds. The insulator was melted and quenched between the faces by the learned potential PET-MAD, with every mass set to 25 u, under restraints that keep the channel whole, its back bonds free of anions, the anions apart and the film unpolarised. Then r²SCAN relaxed it for up to about eight steps at one k-point, with the channel's inner planes held, and lined up the two sides by the potentials at their atoms. The insulator's edges are medians over 6 cells of the glass alone, which PET-MAD quenched and r²SCAN relaxed. They are from PBE0 with 1/ε∞ of exact exchange, in one snapshot of PET-MAD's zero-point and 300 K vibrations. The channel's edges are HSE06's at r²SCAN's lattice, with the valence edge raised as spin–orbit coupling raises r²SCAN's. The code is our DFT code, but for the channel's lattice and spin–orbit shift and the glass's ε∞, which are VASP's. The optical permittivity is from r²SCAN in VASP.", "check_against_measurements": {"summary": "This method failed its check, against internal photoemission from one group on 12 channels and photoemission from seven groups on silicon. Between channels, a change in the insulator's conduction edge over the channel's valence edge was 0.68 eV off (root mean square), where 0.5 was allowed and predicting no change gives 0.70. A change of insulator was 0.69 eV off for electrons, against 0.64, and 0.87 for holes, against 0.92. Without silica, both were about twice as far off as predicting no change. Against internal photoemission, the conduction edges of insulators other than silica lay 0.5 eV too low on silicon, on average, and 0.5 eV too high on germanium. Barriers for holes were 0.7 eV too high on average, and Al₂O₃'s and HfO₂'s on silicon 0.9 to 2.3 eV too high. Nine of the alloy channels weren't compared, SiGe among them. The channel's gap, which the barrier for electrons subtracts, is unchecked, as are the density, the permittivity and the bonds.", "properties": {}}, "caveats": ["The potential feels no long-range field, and it sets where the ions near the interface end up, and so the interface's dipole. Melting eight pairs again in r²SCAN moved their mean barriers by up to 0.7 eV, and the standard errors leave that out.", "A stack has a gap if r²SCAN gives it over 0.3 eV at its one k-point. The others are averaged in, and the mean is unsound if they are the majority.", "By our own rule, a cell is partly crystallised if its cations' strongest Bragg peak is over half a perfect crystal's. Glassy ones have 0.15 to 0.4 of it, and some lie between.", "The hybrid's gaps of these glasses can miss those of real films by about 2 eV either way. Silica's is 9.9 eV against a measured 8.9 (Afanas'ev and Stesmans, 2000)."], "against_photoemission": "This very pair wasn't compared. In the check's HfO₂ on Ge, the insulator's conduction edge over the channel's valence edge is 0.52 eV above one group's measured value, and the barrier for holes is within 0.1 eV of what follows from that group's gap of the insulator. Nitrogen moves the valence edge, and this design may miss by another amount.", "percent_of_stacks_with_a_gap": 80.0, "channel_gap_ev": 0.618, "values": {"electron_barrier_ev": 1.521, "hole_barrier_ev": 2.332, "insulator_gap_ev": 4.471, "density_g_cm3": 8.243, "optical_permittivity": 4.858}, "standard_errors_of_sampling": {"electron_barrier_ev": 0.111, "hole_barrier_ev": 0.094, "insulator_gap_ev": 0.04, "density_g_cm3": 0.072, "optical_permittivity": 0.036}, "standard_deviation_between_stacks_ev": 0.278, "with_the_glass_edges_from": {"r2scan": {"electron_barrier_ev": 0.899, "hole_barrier_ev": 1.719}, "hse06": {"electron_barrier_ev": 1.388, "hole_barrier_ev": 2.252}, "dielectric_dependent_pbe0_at_rest": {"electron_barrier_ev": 1.577, "hole_barrier_ev": 2.414}}, "partly_crystallised_but_counted_with_the_rest": {"stacks": "0 of 10", "cells_of_the_glass": "0 of 6"}, "definitions": "The barrier for holes is the channel's valence edge less the insulator's, and that for electrons is the insulator's conduction edge less the channel's. By our own rule, the glass's valence edge passes over one filled level for every 20 anions, which in oxides usually puts it 0.2 to 0.7 eV under the highest, and with nitrogen can put it further. Its conduction edge passes over up to as many empty levels that are spread over fewer than ten atoms.", "run_times": ["r²SCAN and HSE06 on the channel's crystal in our DFT code (8 atoms): 44 s on 16 vCPUs (Intel Xeon).", "melt, quench and vibrations of the glass with PET-MAD, 6 runs (99 atoms): 696 to 803 s each on 4 vCPUs (Intel Xeon).", "r²SCAN relaxation of the glass in our DFT code, 6 runs (99 atoms): 232 to 465 s each on 16 vCPUs (AMD EPYC, Intel Xeon).", "levels of the glass in our DFT code, once with HSE06 and twice with dielectric-dependent PBE0, 6 runs (99 atoms): 440 to 989 s each on 16 vCPUs (AMD EPYC, Intel Xeon).", "melt and quench of the insulator on the channel with PET-MAD, 10 runs (229 atoms): 404 to 2,013 s each on 16 vCPUs (AMD EPYC, Intel Xeon).", "r²SCAN relaxation of the stack in our DFT code, 10 runs (229 atoms): 400 to 753 s each on 16 vCPUs (AMD EPYC, Intel Xeon)."]}